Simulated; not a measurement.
{"material": "amorphous SiO₂/largely crystalline HfO₂ with an oxide layer of Rb", "family": "dipole layers between amorphous silica and largely crystalline hafnia", "design": {"dopant": "Rb", "codopant": null, "share": 50}, "added_cations_1e14_per_cm2": {"Rb": 7.26}, "method": "Learned potentials made this structure. NEP89 quenched the two films, and PET-MAD relaxed them, and then, with every mass set to 25 u, melted the middle of the stack at 5000 K, held it at 3200 K for 4.5 ps, cooled it to 1400 K in 9 ps and then to 100 K, and relaxed it. r²SCAN at 500 eV (PAW, Γ point, dipole correction) then relaxed it for up to 12 steps, towards 0.12 eV/Å. Atoms tagged 0 stayed where the potentials put them, and those tagged 2 moved as one body. The undoped stacks' and crystalline oxides' values were calculated beforehand in the DFT code, with the same PAW files. A threshold shift is the vacuum step of a blank, which is the same stack with a layer of HfO₂, less this stack's.", "check_against_measurements": "This method missed its check: for six elements, differences between mean shifts were 0.32 V off, where 0.25 was allowed and predicting no change gives 0.44. That supports a large change's direction, and not its size. The other quantities are unchecked. No measured shift was compared for Rb.", "limits": "There is no silicon channel, gate metal or fixed charge, and the layer was put at the interface by hand. The potentials have no explicit long-range electrostatics. PET-MAD's energies favour large dipoles more than r²SCAN's do, so it probably exaggerates differences between layers. The slab's free faces can set its gap. The melt's height is fixed by an assumed volume for each oxide, which the added thickness mostly repeats.", "note": "This is one small glass. Its step scatters from glass to glass by 0.6 to 1.2 V, depending on the layer, so only the mean of many is a prediction. A state's shares are as the DFT code divides it among the atoms, and another division would give other shares.", "zero_of_the_shifts": "The blank only adds HfO₂ to HfO₂, which should shift nothing, yet its vacuum step lies 0.26 ± 0.05 V from that of the stack with no layer, for an unknown cause. So the zero of these shifts is unsure by about that much, and those from the blank were mostly more negative than the measured ones.", "threshold_shift_of_all_cells_V": {"mean": -2.166, "standard_error": 0.126, "cells": 112, "mean_from_the_stack_with_no_layer": -1.906}, "r2SCAN": {"vacuum_step_hafnia_less_silica_eV": -0.577, "slab_gap_eV": 3.771, "highest_filled_state_shares": {"O": 0.93, "Si": 0.06, "Hf": 0.0, "Rb": 0.01}, "lowest_empty_state_shares": {"O": 0.5, "Si": 0.05, "Hf": 0.12, "Rb": 0.33}, "threshold_shift_V": -0.943, "largest_force_left_eV_per_angstrom": 0.203, "dopants": {"Rb": {"effective_coordination_number": 4.69, "oxygen_bond_angstrom": 2.862, "share_of_its_oxygens_on_Si": 0.71, "share_of_its_oxygens_on_Hf": 0.36}}, "Si_O_Si_bridges": 44, "oxygens_on_one_Si": 8, "O_O_bonds": 0}, "structure_from_the_learned_potentials": {"cell_angstrom": [10.5, 10.5, 30.0], "elements": "O Si O Si O O O Si O O Si Si O O Si Si O Si O Si O O O O O O Si O O Si Si O Si O O O O O O O O O Si O Si Si Si Si O O O O O O O O Si Si O O O O Si Si O O Si O O O O Si O O Hf O Hf O O O O O O O Hf Hf O Hf O O O O O O O O O O O Hf O Hf O O O Hf Hf O Hf O Hf O O O O Hf O O O O O Hf Hf Hf O Hf O Hf O O O O O Hf Hf O Hf Hf Hf O Hf O Hf O Rb Rb Rb Rb O Rb O Rb O O Rb Rb", "tags": "100110101110011100010110001110011100100000011001011110001000101100111110121121111111111222122111222222212111222122212121222111112221211222211122111111111111", "positions_angstrom": [[8.595, 10.5, 13.254], [8.084, 5.656, 6.834], [2.458, 1.23, 8.03], [0.776, 1.545, 12.378], [4.303, 6.129, 10.136], [4.621, 7.228, 5.739], [2.528, 3.114, 10.044], [8.967, 0.831, 7.418], [3.845, 7.169, 12.459], [5.583, 8.233, 10.665], [2.973, 3.534, 11.541], [7.81, 8.662, 7.036], [7.625, 8.585, 8.669], [8.31, 6.71, 10.67], [2.255, 6.547, 12.362], [6.586, 9.167, 9.788], [8.011, 5.58, 8.462], [2.859, 3.557, 6.001], [8.404, 7.239, 6.507], [7.875, 6.51, 12.192], [5.014, 1.647, 7.477], [9.737, 9.303, 11.059], [10.001, 2.721, 12.431], [6.356, 9.006, 6.404], [0.539, 3.223, 8.199], [4.599, 8.04, 8.202], [5.852, 2.425, 11.57], [9.308, 4.317, 10.418], [6.252, 6.201, 12.184], [5.016, 5.669, 6.153], [3.93, 6.607, 8.629], [5.487, 1.274, 12.558], [1.225, 7.391, 9.47], [2.447, 4.962, 12.051], [9.648, 1.973, 6.47], [4.716, 5.544, 7.731], [0.782, 0.867, 10.825], [10.43, 6.488, 9.186], [6.643, 5.344, 6.069], [5.637, 10.237, 8.992], [2.336, 6.854, 8.386], [2.965, 3.714, 7.613], [6.07, 1.26, 8.624], [7.336, 3.132, 11.909], [5.02, 6.902, 11.364], [10.417, 3.417, 6.68], [4.815, 8.59, 6.673], [9.32, 1.561, 17.39], [9.85, 0.458, 8.713], [7.352, 9.909, 10.973], [8.453, 2.959, 17.304], [2.183, 2.454, 12.45], [1.724, 7.232, 10.984], [3.967, 4.629, 5.406], [7.546, 1.38, 7.977], [0.984, 8.976, 9.278], [8.471, 9.483, 12.099], [3.644, 0.997, 6.888], [3.87, 9.921, 6.458], [9.304, 4.615, 6.449], [4.597, 3.552, 11.698], [1.226, 3.705, 5.698], [9.077, 5.738, 9.65], [8.847, 3.74, 11.874], [8.76, 9.914, 6.631], [3.258, 1.998, 5.642], [0.049, 10.168, 9.962], [8.183, 7.956, 12.837], [5.912, 2.149, 9.948], [8.63, 5.162, 12.802], [1.022, 0.475, 13.493], [2.073, 2.758, 8.565], [2.89, 10.28, 18.686], [3.245, 9.087, 22.772], [8.299, 3.714, 19.256], [2.815, 7.364, 18.685], [1.492, 7.973, 23.058], [1.495, 7.713, 20.956], [8.392, 0.179, 17.674], [3.909, 6.818, 15.96], [10.27, 7.661, 18.871], [8.574, 7.807, 20.907], [4.961, 2.518, 20.918], [8.467, 5.297, 20.715], [3.273, 0.998, 20.334], [3.178, 6.501, 20.511], [1.513, 5.187, 20.456], [10.243, 0.06, 24.16], [8.492, 4.157, 24.586], [4.991, 4.157, 24.594], [10.049, 4.755, 18.924], [8.494, 1.352, 24.535], [1.495, 9.411, 24.584], [5.015, 7.36, 20.874], [1.812, 4.528, 17.333], [1.362, 2.441, 20.857], [10.242, 9.087, 22.771], [8.491, 9.409, 24.586], [4.992, 6.6, 24.537], [3.244, 5.307, 24.162], [10.24, 1.31, 22.576], [3.245, 0.056, 24.163], [1.49, 6.601, 24.529], [8.524, 2.492, 20.886], [1.489, 1.353, 24.533], [10.316, 0.988, 20.517], [10.203, 6.287, 20.388], [6.576, 4.854, 19.215], [6.743, 0.058, 24.163], [3.245, 3.837, 22.772], [8.491, 2.722, 23.06], [10.485, 10.132, 18.972], [6.739, 3.838, 22.773], [3.244, 1.31, 22.58], [4.993, 9.408, 24.59], [1.296, 3.676, 19.12], [6.737, 6.561, 22.581], [1.575, 10.383, 20.879], [6.74, 9.089, 22.77], [4.656, 4.115, 17.041], [10.242, 6.56, 22.576], [8.491, 7.973, 23.06], [6.741, 5.306, 24.164], [1.552, 8.989, 19.326], [6.632, 2.216, 18.928], [8.707, 9.057, 19.055], [7.167, 7.793, 18.753], [3.407, 5.704, 17.39], [1.495, 4.159, 24.586], [3.244, 6.56, 22.579], [4.996, 1.351, 24.539], [3.972, 5.113, 19.384], [8.494, 6.598, 24.53], [5.025, 3.459, 18.887], [6.892, 6.6, 20.344], [10.244, 3.835, 22.771], [4.993, 7.97, 23.061], [1.494, 2.722, 23.059], [10.244, 5.307, 24.16], [8.379, 10.449, 20.484], [6.633, 1.071, 20.545], [3.147, 2.496, 18.911], [4.992, 2.72, 23.063], [6.741, 1.312, 22.579], [3.513, 10.366, 11.102], [2.351, 1.891, 15.95], [10.434, 4.979, 15.293], [4.989, 4.897, 14.336], [10.303, 1.368, 16.183], [7.398, 1.738, 14.67], [5.05, 10.47, 20.301], [2.944, 8.916, 14.575], [10.237, 2.144, 18.8], [1.446, 6.871, 13.654], [10.014, 9.388, 15.12], [5.064, 9.051, 17.741]]}, "structure_after_r2SCAN": {"cell_angstrom": [10.5, 10.5, 30.0], "elements": "O Si O Si O O O Si O O Si Si O O Si Si O Si O Si O O O O O O Si O O Si Si O Si O O O O O O O O O Si O Si Si Si Si O O O O O O O O Si Si O O O O Si Si O O Si O O O O Si O O Hf O Hf O O O O O O O Hf Hf O Hf O O O O O O O O O O O Hf O Hf O O O Hf Hf O Hf O Hf O O O O Hf O O O O O Hf Hf Hf O Hf O Hf O O O O O Hf Hf O Hf Hf Hf O Hf O Hf O Rb Rb Rb Rb O Rb O Rb O O Rb Rb", "tags": "100110101110011100010110001110011100100000011001011110001000101100111110121121111111111222122111222222212111222122212121222111112221211222211122111111111111", "positions_angstrom": [[8.492, 10.446, 13.367], [8.084, 5.656, 6.834], [2.458, 1.23, 8.03], [0.726, 1.63, 12.346], [4.302, 6.119, 10.125], [4.621, 7.228, 5.739], [2.552, 3.081, 10.036], [8.967, 0.831, 7.418], [3.852, 7.171, 12.451], [5.584, 8.219, 10.648], [2.976, 3.542, 11.538], [7.81, 8.662, 7.036], [7.625, 8.585, 8.669], [8.308, 6.746, 10.649], [2.277, 6.536, 12.363], [6.597, 9.169, 9.804], [8.011, 5.58, 8.462], [2.859, 3.557, 6.001], [8.404, 7.239, 6.507], [7.85, 6.506, 12.156], [5.014, 1.647, 7.477], [9.746, 9.332, 11.125], [9.959, 2.746, 12.327], [6.356, 9.006, 6.404], [0.539, 3.223, 8.199], [4.599, 8.04, 8.202], [5.81, 2.434, 11.528], [9.266, 4.328, 10.38], [6.24, 6.189, 12.16], [5.016, 5.669, 6.153], [3.93, 6.607, 8.629], [5.421, 1.219, 12.425], [1.231, 7.388, 9.48], [2.415, 4.973, 11.965], [9.648, 1.973, 6.47], [4.716, 5.544, 7.731], [0.786, 0.861, 10.83], [10.43, 6.488, 9.186], [6.643, 5.344, 6.069], [5.637, 10.237, 8.992], [2.336, 6.854, 8.386], [2.965, 3.714, 7.613], [6.07, 1.26, 8.624], [7.303, 3.111, 11.873], [5.011, 6.89, 11.356], [10.417, 3.417, 6.68], [4.815, 8.59, 6.673], [8.793, 2.944, 17.301], [9.85, 0.458, 8.713], [7.374, 9.886, 10.997], [7.934, 4.35, 17.22], [2.169, 2.456, 12.419], [1.735, 7.258, 10.993], [3.967, 4.629, 5.406], [7.546, 1.38, 7.977], [0.984, 8.976, 9.278], [8.463, 9.467, 12.17], [3.644, 0.997, 6.888], [3.87, 9.921, 6.458], [9.304, 4.615, 6.449], [4.59, 3.572, 11.685], [1.226, 3.705, 5.698], [9.07, 5.758, 9.645], [8.796, 3.751, 11.83], [8.76, 9.914, 6.631], [3.258, 1.998, 5.642], [0.036, 10.163, 9.979], [8.163, 7.921, 12.857], [5.893, 2.193, 9.903], [8.599, 5.16, 12.75], [0.797, 0.668, 13.568], [2.073, 2.758, 8.565], [2.329, 11.658, 18.621], [2.718, 10.437, 22.722], [7.768, 5.072, 19.209], [2.27, 8.711, 18.624], [0.966, 9.322, 23.008], [0.964, 9.069, 20.908], [7.891, 1.546, 17.587], [3.677, 8.161, 16.069], [9.742, 9.008, 18.81], [8.043, 9.167, 20.838], [4.444, 3.865, 20.878], [7.934, 6.66, 20.647], [2.733, 2.344, 20.295], [2.654, 7.874, 20.453], [1.001, 6.55, 20.405], [9.717, 1.41, 24.11], [7.965, 5.507, 24.536], [4.464, 5.506, 24.544], [9.532, 6.1, 18.902], [7.968, 2.701, 24.485], [0.969, 10.761, 24.534], [4.494, 8.722, 20.818], [1.301, 5.859, 17.312], [0.819, 3.789, 20.806], [9.716, 10.437, 22.721], [7.965, 10.759, 24.536], [4.466, 7.95, 24.487], [2.718, 6.657, 24.112], [9.713, 2.66, 22.526], [2.718, 1.406, 24.113], [0.963, 7.951, 24.479], [8.023, 3.85, 20.834], [0.962, 2.702, 24.483], [9.775, 2.35, 20.466], [9.681, 7.636, 20.337], [6.048, 6.225, 19.148], [6.217, 1.408, 24.113], [2.719, 5.187, 22.722], [7.965, 4.071, 23.01], [9.942, 11.475, 18.947], [6.212, 5.188, 22.723], [2.718, 2.66, 22.53], [4.467, 10.758, 24.54], [0.773, 5.033, 19.08], [6.211, 7.911, 22.531], [1.047, 11.73, 20.836], [6.214, 10.439, 22.72], [4.131, 5.394, 17.032], [9.716, 7.909, 22.526], [7.965, 9.322, 23.01], [6.215, 6.656, 24.114], [1.018, 10.347, 19.287], [6.132, 3.59, 18.897], [8.17, 10.405, 19.006], [6.641, 9.135, 18.665], [2.922, 7.016, 17.357], [0.969, 5.509, 24.536], [2.718, 7.91, 22.529], [4.47, 2.701, 24.489], [3.466, 6.481, 19.342], [7.968, 7.948, 24.48], [4.504, 4.804, 18.882], [6.362, 7.966, 20.28], [9.717, 5.185, 22.721], [4.466, 9.32, 23.011], [0.968, 4.071, 23.009], [9.717, 6.657, 24.109], [7.823, 11.809, 20.417], [6.093, 2.421, 20.502], [2.623, 3.852, 18.9], [4.465, 4.07, 23.013], [6.215, 2.662, 22.529], [3.484, 10.43, 10.79], [1.998, 3.062, 16.099], [9.98, 5.743, 15.272], [5.722, 6.474, 15.146], [9.79, 2.739, 16.087], [7.162, 1.851, 14.552], [4.511, 11.83, 20.24], [2.74, 9.367, 13.986], [9.714, 3.481, 18.713], [1.486, 6.858, 13.661], [9.884, 10.447, 15.596], [4.51, 10.418, 17.62]]}, "run_times": ["melt and quench of 2 cells with the learned potential PET-MAD, 64 runs (156 atoms): 2,021 to 5,232 s each on 4 vCPUs (AMD EPYC, Intel Xeon).", "r²SCAN relaxation, 121 runs (156 atoms): 140 to 1,164 s each on 16 vCPUs (AMD EPYC, Intel Xeon).", "HSE06 single point, 4 runs (156 atoms): 389 to 1,005 s each on 16 vCPUs (AMD EPYC, Intel Xeon)."]}